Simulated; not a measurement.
{"formula": "Li3Ag2Cl6", "space_group": "C2/m", "property": "relaxed structure and formation energy", "method": {"name": "r²SCAN", "program": "dft", "known_error": "On oxides and halides in our tests, it missed measured formation enthalpies by 0.07 eV per atom and volumes by 1% on average. Its competing phases and elements may have used any of our builds. Put on one zero, their energies agreed within 0.13 meV per atom in nine of ten, but about one magnetic run in fifty ended in another state."}, "notes": ["A learned potential took the relaxation's first steps, and DFT finished it. No distortion of lower symmetry was looked for, except any that an order of spins or orbitals brings, so the crystal may be unstable against one.", "The hull is built from a list of measured and predicted phases of these elements, in the same method. Most of those were relaxed by a learned potential and then loosely by DFT, which in a few left the potential's cell as it was.", "In our tests the cohesive energies of 22 transition metals missed by 0.4 eV per atom on average, and a compound carries its elements' errors in proportion.", "The states at the Fermi level are averaged over about 0.1 eV.", "A label such as Li1 counts that element's sites, in the structure's order.", "The formation energy is relative to bcc Li, fcc Ag and Cl₂ molecules.", "Our list of phases has no other structure of this formula, so none was compared.", "Without a U, r²SCAN can turn an insulating oxide or halide with moments into a metal.", "r²SCAN can give a metal moments that are too large, or that the real one lacks, and can choose the wrong order."], "structure": {"cell": {"a": 6.454, "b": 11.188, "c": 6.407, "beta": 106.8}, "sites": [["Li", "2a", 0, 0, 0], ["Li", "4g", 0, 0.3367, 0], ["Ag", "4h", 0, 0.1612, 0.5], ["Cl", "4i", 0.2598, 0, 0.7796], ["Cl", "8j", 0.2231, 0.1721, 0.236]], "relaxed_in": "r²SCAN", "before_relaxation": {"source": "a calculated one from the Alexandria database", "space_group": "C2/m", "cell": {"a": 6.544, "b": 11.322, "c": 6.462, "beta": 106.61}, "sites": [["Li", "2a", 0, 0, 0], ["Li", "4g", 0, 0.3369, 0], ["Ag", "4h", 0, 0.1607, 0.5], ["Cl", "4i", 0.2606, 0, 0.7851], ["Cl", "8j", 0.2178, 0.1736, 0.2341]]}}, "values": {"formation_energy_eV_per_atom": -1.355, "energy_above_hull_meV_per_atom": 49, "cohesive_energy_eV_per_atom": 3.01, "band_gap_eV": 0.0, "states_at_fermi_level_per_eV_per_atom": 0.39, "unenhanced_sommerfeld_coefficient_mJ_per_K2_per_mol_of_atoms": 0.92, "density_g_per_cm3": 3.37, "volume_Å3_per_atom": 20.13, "magnetic_order": "ferromagnetic", "kind_of_order_is_decided_in_this_method": true, "net_moment_μB_per_formula_unit": 1.0, "dimensions_of_bonding": 3, "is_polar": false, "nearest_neighbours_Å": {"Li–Cl": 2.49, "Ag–Cl": 2.52}, "neighbours": {"Li1": "6 Cl (2 at 2.49 and 4 at 2.61 Å) [LiCl₆ octahedron, angles 85 to 95°]", "Li2": "6 Cl (2 at 2.54, 2 at 2.55 and 2 at 2.66 Å) [LiCl₆ octahedron, angles 87 to 96°]", "Ag": "6 Cl (2 at 2.52, 2 at 2.75 and 2 at 2.79 Å) [AgCl₆ octahedron, uneven bonds, angles 83 to 98°]", "Cl1": "3 Li (1 at 2.49 and 2 at 2.54 Å) and 2 Ag at 2.75 Å", "Cl2": "2 Ag at 2.52 and 2.79 Å and 3 Li (1 at 2.55, 1 at 2.61 and 1 at 2.66 Å)"}, "shortest_distances_of_other_pairs_Å": {"Ag–Ag": 3.61, "Li–Li": 3.65, "Li–Ag": 3.68}, "lowest_mixture_of_other_formulas": [{"formula": "LiCl", "space_group": "Fm-3m", "share_of_atoms": 0.545, "formation_energy_eV_per_atom": -2.071, "structure_is_from": "the Materials Project"}, {"formula": "Ag3Cl5", "space_group": "C2/m", "share_of_atoms": 0.242, "formation_energy_eV_per_atom": -0.584, "structure_is_by_analogy": true}, {"formula": "Ag3Cl4", "space_group": "P-1", "share_of_atoms": 0.212, "formation_energy_eV_per_atom": -0.626, "structure_is_by_analogy": true}], "energy_above_that_mixture_meV_per_atom": 49}, "notes_on_the_results": {"notes": ["Through its 6 Cl, each Li shares edges with 6 Li and 4 Ag, and corners with 4 Ag. Through its 6 Cl, Ag shares edges with 6 Li and 3 Ag, and corners with 6 Li."]}, "run_times": {"relaxation_and_ground_state": ["The learned potential PET-MAD, first guess at the structure, which DFT may not use (11 atoms): 13 s on 4 vCPUs (AMD EPYC).", "r²SCAN single point, 2 runs (11 atoms): 16 s (5×5×5 k-mesh, light settings) and 20 s (36 k-points, spin-polarised) on 4 vCPUs (Intel Xeon).", "r²SCAN single point, 23 runs (spin-polarised): from 6 s (11 atoms, 180 k-points, light settings) to 84 s (22 atoms, 256 k-points) on 16 vCPUs (Intel Xeon), summing to 8.0 min.", "r²SCAN relaxation (11 atoms, 192 k-points, spin-polarised, 8 steps): 40 s on 16 vCPUs (Intel Xeon).", "r²SCAN single point with band energies, 2 runs (11 atoms, 8×8×8 k-mesh, spin-polarised): 39 s (bands at 32 k-points) and 49 s (bands at 282 k-points) on 16 vCPUs (Intel Xeon).", "Together these used 2.8 vCPU-hours."]}}